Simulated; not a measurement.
{"molecule": "Mo(iPr)F5", "what": "How pentafluoro(isopropyl)molybdenum ionises, takes up an electron and breaks into ions, in the gas", "formula": "C3H7F5Mo", "ligands": {"iPr": "isopropyl"}, "about": "Each species is calculated as one molecule in vacuum, in its lowest form found. Molecules are chosen to fill series, and some have never been made.", "series": ["The ions of MoF5X, in the gas", "Ions by the loss of X from MoF5X, in the gas", "Ions by the loss of F from MoF5X, in the gas"], "method": {"program": "PySCF 2.15.1, with density fitting. Our own code converges most of its orbitals, by direct minimisation, moves the atoms, and does some of its sums in a faster order.", "structures": "Relaxed in ωB97X-D3(BJ) and def2-TZVP (def2-SVP on C and H past 12 atoms), with core potentials beyond Kr, and with diffuse s and p functions for an anion. Differences of its forces gave the harmonic vibrations. Hirshfeld's charges and spins rest on spherical, spin-restricted Hartree–Fock atoms in their ground configurations, with fractional fillings.", "search": "A neutral's shapes, conformers and spins were searched with the learned potential OrbMol-v2, and then with DFT. Each ion was relaxed in its likely spins, first in def2-SVP, from the neutral's structure, from forms that the potential proposed and, with up to 8 atoms, from stretched and bent ones. It's the lowest form that any start reached, even if its bonds changed. Other isomers weren't searched for, and may lie lower.", "energies": "Differences of single points on those structures, with all electrons and scalar relativity (X2C), in x2c-TZVPPall with diffuse s, p and d functions (on H, x2c-TZVPall with a diffuse s). Each electronic state is the lowest found in ωB97X-D3(BJ), and the other methods start from it. Open shells are unrestricted, and so is a singlet where that was found to lower it. The main method is ωB97M-V, whose VV10 term is added after convergence, and B2GP-PLYP is a double hybrid. Each species has the spin that is lowest in ωB97M-V, unless all three other functionals put another lower. PBE0, and r²SCAN more so, tend to spread a hole or an extra electron too widely, which makes such ions too stable. An anion counts only if it holds its electron, in ωB97M-V and at its own structure, since the energy of one that doesn't depends on the basis.", "shared_terms": "Every method's value includes the same spin–orbit shift, from two-component X2C with Boettger's screening, in a split-valence basis, with 30% exact and 70% non-collinear Slater exchange, whose spin part is scaled where a transition metal's spin would otherwise change. In tests that scaling itself lowered a state by up to 0.14 eV (2% of an ionisation energy), and which states had it isn't recorded. The shift can also miss much of a degenerate level's lowering, which matters most in small radicals of heavy metals. Adiabatic values and thresholds are for 0 K, with the same unscaled zero-point energies. Vertical ones have none. An affinity is positive where the anion lies below the neutral.", "neutrals_whose_search_was_refined_in_PBE0-D3(BJ)_in_dft": ["Mo(iPr)F5", "MoF5", "iPr"]}, "checks_against_measurements": ["On 24 measured vertical ionisation energies of transition metals' compounds (d⁰ and d¹⁰ halides and oxides, metallocenes and two carbonyls), ωB97M-V is off by a mean of 0.22 eV (2.3%), which passes the limit of 5% that was set beforehand, as do its trends. It had no case like this one, so this counts as unchecked.", "On 23 measured adiabatic ionisation energies of transition metals' compounds (small oxides, carbonyls, Cp compounds and three monofluorides), ωB97M-V is off by a mean of 0.22 eV (2.9%), which passes the limit of 5% that was set beforehand, as do its trends. It had no case like this one, so this counts as unchecked.", "On 36 measured adiabatic electron affinities of transition metals' compounds (mostly oxides and carbonyls, with only two halides), ωB97M-V is off by a mean of 0.20 eV (9.8%), which passes the limit of 12% that was set beforehand, as do its trends. It had no case like this one, so this counts as unchecked.", "On 14 measured vertical detachment energies (two thirds of them of metal halides' closed-shell anions), ωB97M-V is off by a mean of 0.13 eV (2.7%), but that is too few to judge. It gave no value for 1 more. Its mean signed error is -2.0%, and its largest is 0.22 eV. Its differences between related molecules are 17% off, and 5 of the 5 that are clearly not zero have the right sign. The other methods' mean errors are PBE0-D3(BJ) 11.1% on 14, r²SCAN-D4 15.0% on 14, B2GP-PLYP-D3(BJ) 5.4% on 14, CCSD(T) 1.2% on 14.", "On 16 measured thresholds of dissociative ionisation (of halomethanes, three hydrides and three carbonyls), ωB97M-V is off by a mean of 0.25 eV (2.1%), which passes the limit of 3% that was set beforehand, as do its trends. It had no case like this one, so this counts as unchecked.", "Vertical affinities and the other thresholds have no check of their own."], "check_of_the_search": "120 of these molecules, of up to 25 atoms, were drawn at random and calculated again from other starts, with twice the search. Of 63 main-group ones, 59 kept their ionisation energies and adiabatic affinity within 0.05 eV (about 0.5% of an ionisation energy), and in 1 a value changed by over 0.2 eV or only one search found the ion. Of 57 with a transition metal, 54 kept their ionisation energies and adiabatic affinity within 0.05 eV (about 0.5% of an ionisation energy), and in none a value changed by over 0.2 eV or only one search found the ion.", "check_in_a_second_code": "Psi4 1.11 repeated ωB97M-V's single points for 56 small molecules drawn at random, from its own first guess and with no search for the electronic state. Of 99 adiabatic ionisation energies and affinities, 88 agree within 0.02 eV (about 0.2% of an ionisation energy, or 1% of an affinity), and 9 differ by over 0.1 eV. In 8 of those Psi4's total energies are the higher, as they would be if it stopped in a higher state. The median difference is 0.3 meV. ", "doubts": ["Some of these results are doubtful; see the notes after them."], "ionisation": {"vertical_ionisation_energy": {"eV": {"ωB97M-V": 10.65, "PBE0-D3(BJ)": 10.46, "r²SCAN-D4": 10.14, "B2GP-PLYP-D3(BJ)": 10.57}, "agreement": "They agree on its sign, and span 0.51 eV (5% of ωB97M-V's).", "of_which_eV": {"spin–orbit": 0.0}}, "adiabatic_ionisation_energy": {"the_ion_is": "loosely held pieces", "eV": {"ωB97M-V": 7.71, "PBE0-D3(BJ)": 7.86, "r²SCAN-D4": 8.13, "B2GP-PLYP-D3(BJ)": 7.93}, "agreement": "They agree on its sign, and span 0.42 eV (5% of ωB97M-V's).", "of_which_eV": {"zero-point": -0.01, "spin–orbit": 0.0}}, "the_ion's_relaxation_from_the_neutral's_structure_in_ωB97M-V_eV": -2.93, "the_orbital_that_is_emptied_in_ωB97M-V": {"percent_on": {"C 2p": 39, "Mo 4d": 27, "F 2p": 16, "H 1s": 13}, "rms_radius_Å": 1.9, "without_that_electron_it_is_a": "doublet"}, "notes": ["Mo(iPr)F5⁺ has 1 stretched or broken Mo–C bond (3.39 Å). Without the long bond, its pieces are MoF5 (Hirshfeld charge +0.53) and C3H7 (Hirshfeld charge +0.47). DFT tends to favour such a sharing of the charge falsely.", "A spectrum is unlikely to show the adiabatic value, since that form is so unlike the neutral, and a barrier may lie between them."]}, "attachment": {"vertical_electron_affinity": {"eV": {"ωB97M-V": 2.91, "PBE0-D3(BJ)": 2.75, "r²SCAN-D4": 2.36, "B2GP-PLYP-D3(BJ)": 2.74}, "agreement": "They agree on its sign, and span 0.55 eV (19% of ωB97M-V's).", "of_which_eV": {"spin–orbit": 0.0}}, "adiabatic_electron_affinity": {"eV": {"ωB97M-V": 3.49, "PBE0-D3(BJ)": 3.28, "r²SCAN-D4": 2.98, "B2GP-PLYP-D3(BJ)": 3.33}, "agreement": "They agree on its sign, and span 0.51 eV (15% of ωB97M-V's).", "of_which_eV": {"zero-point": 0.09, "spin–orbit": 0.0}}, "anion's_vertical_detachment_energy": {"eV": {"ωB97M-V": 4.11, "PBE0-D3(BJ)": 3.89, "r²SCAN-D4": 3.43, "B2GP-PLYP-D3(BJ)": 3.82}, "agreement": "They agree on its sign, and span 0.68 eV (17% of ωB97M-V's).", "of_which_eV": {"spin–orbit": 0.0}}, "the_ion's_relaxation_from_the_neutral's_structure_in_ωB97M-V_eV": -0.49, "the_extra_electron's_orbital_in_the_relaxed_anion_in_ωB97M-V": {"percent_on": {"Mo 4d": 70, "F 2p": 23, "beyond the free atoms' filled and partly filled shells": 5}, "rms_radius_Å": 1.3, "without_that_electron_it_is_a": "singlet"}}, "breaking": {"a_threshold_is": "The least energy that an electron has to bring, for two parts at rest in their lowest forms. An ion can appear later than that, since no barrier or rate of breaking is calculated, and attachment happens only at the molecule's resonances, which aren't calculated either. A negative threshold means that the step gives out energy. To break a bond into neutrals or an ion pair, an electron usually has to excite the molecule first, which can take several eV more than the energy given. Only the breaks that are listed were calculated, and another, such as one within a ligand or the loss of H2 or HX, may need less.", "breaks": [{"parts": [{"species": "MoF5", "name": "molybdenum pentafluoride", "spins": {"MoF5": "doublet", "MoF5⁺": "singlet", "MoF5⁻": "triplet"}, "in_ωB97M-V_eV": {"adiabatic ionisation energy": 10.23, "adiabatic electron affinity": 3.35}}, {"species": "iPr", "name": "isopropyl radical", "spins": {"iPr": "doublet", "iPr⁺": "singlet", "iPr⁻": "singlet"}, "in_ωB97M-V_eV": {"adiabatic ionisation energy": 7.24, "adiabatic electron affinity": -0.29}}], "thresholds": [{"bond dissociation energy at 0 K": "Mo(iPr)F5 → MoF5 + iPr", "eV": {"ωB97M-V": 0.98, "PBE0-D3(BJ)": 0.99, "r²SCAN-D4": 1.21, "B2GP-PLYP-D3(BJ)": 1.14}, "agreement": "They agree on its sign, and span 0.23 eV (23% of ωB97M-V's).", "of_which_eV": {"zero-point": -0.2, "spin–orbit": -0.01}}, {"dissociative ionisation": "e⁻ + Mo(iPr)F5 → MoF5⁺ + iPr + 2 e⁻", "eV": {"ωB97M-V": 11.21, "PBE0-D3(BJ)": 11.06, "r²SCAN-D4": 10.89, "B2GP-PLYP-D3(BJ)": 11.11}, "agreement": "They agree on its sign, and span 0.32 eV (3% of ωB97M-V's).", "of_which_eV": {"zero-point": -0.15, "spin–orbit": 0.0}, "dissociation_energy_of_Mo(iPr)F5⁺_into_these_in_ωB97M-V_eV": 3.5}, {"dissociative ionisation": "e⁻ + Mo(iPr)F5 → MoF5 + iPr⁺ + 2 e⁻", "eV": {"ωB97M-V": 8.22, "PBE0-D3(BJ)": 8.37, "r²SCAN-D4": 8.64, "B2GP-PLYP-D3(BJ)": 8.47}, "agreement": "They agree on its sign, and span 0.42 eV (5% of ωB97M-V's).", "of_which_eV": {"zero-point": -0.19, "spin–orbit": -0.01}, "dissociation_energy_of_Mo(iPr)F5⁺_into_these_in_ωB97M-V_eV": 0.51}, {"dissociative attachment": "e⁻ + Mo(iPr)F5 → MoF5⁻ + iPr", "eV": {"ωB97M-V": -2.37, "PBE0-D3(BJ)": -2.18, "r²SCAN-D4": -1.67, "B2GP-PLYP-D3(BJ)": -2.11}, "agreement": "They agree on its sign, and span 0.70 eV (30% of ωB97M-V's).", "of_which_eV": {"zero-point": -0.23, "spin–orbit": 0.0}, "dissociation_energy_of_Mo(iPr)F5⁻_into_these_in_ωB97M-V_eV": 1.12}, {"dissociative attachment": "e⁻ + Mo(iPr)F5 → MoF5 + iPr⁻", "eV": {"ωB97M-V": 1.27, "PBE0-D3(BJ)": 1.4, "r²SCAN-D4": 1.63, "B2GP-PLYP-D3(BJ)": 1.49}, "agreement": "They agree on its sign, and span 0.36 eV (28% of ωB97M-V's).", "of_which_eV": {"zero-point": -0.25, "spin–orbit": -0.01}, "dissociation_energy_of_Mo(iPr)F5⁻_into_these_in_ωB97M-V_eV": 4.76}, {"ion pair": "e⁻ + Mo(iPr)F5 → MoF5⁻ + iPr⁺ + e⁻", "eV": {"ωB97M-V": 4.87, "PBE0-D3(BJ)": 5.2, "r²SCAN-D4": 5.75, "B2GP-PLYP-D3(BJ)": 5.22}, "agreement": "They agree on its sign, and span 0.88 eV (18% of ωB97M-V's).", "of_which_eV": {"zero-point": -0.22, "spin–orbit": 0.0}}]}, {"parts": [{"species": "Mo(iPr)F4", "name": "tetrafluoro(isopropyl)molybdenum", "spins": {"Mo(iPr)F4": "doublet", "Mo(iPr)F4⁺": "triplet", "Mo(iPr)F4⁻": "triplet"}, "in_ωB97M-V_eV": {"adiabatic ionisation energy, to Mo(iPr)F4⁺ (as loosely held pieces)": 8.5, "adiabatic electron affinity": 2.76}, "notes": ["Mo(iPr)F4⁺ has 1 stretched or broken Mo–C bond (3.32 Å). Without the long bond, its pieces are MoF4 (Hirshfeld charge +0.46) and C3H7 (Hirshfeld charge +0.53). DFT tends to favour such a sharing of the charge falsely.", "In the search's def2-SVP, the lowest form with the neutral's bonds is a singlet 0.4 eV higher, which may not be a minimum."]}, {"species": "F", "name": "fluorine atom", "spins": {"F": "doublet", "F⁺": "triplet", "F⁻": "singlet"}, "in_ωB97M-V_eV": {"adiabatic ionisation energy": 17.43, "adiabatic electron affinity": 3.34}}], "thresholds": [{"bond dissociation energy at 0 K": "Mo(iPr)F5 → Mo(iPr)F4 + F", "eV": {"ωB97M-V": 3.26, "PBE0-D3(BJ)": 3.27, "r²SCAN-D4": 3.78, "B2GP-PLYP-D3(BJ)": 3.35}, "agreement": "They agree on its sign, and span 0.52 eV (16% of ωB97M-V's).", "of_which_eV": {"zero-point": -0.11, "spin–orbit": -0.01}}, {"dissociative ionisation": "e⁻ + Mo(iPr)F5 → Mo(iPr)F4⁺ (as loosely held pieces) + F + 2 e⁻", "eV": {"ωB97M-V": 11.75, "PBE0-D3(BJ)": 11.9, "r²SCAN-D4": 12.58, "B2GP-PLYP-D3(BJ)": 12.07}, "agreement": "They agree on its sign, and span 0.83 eV (7% of ωB97M-V's).", "of_which_eV": {"zero-point": -0.11, "spin–orbit": 0.0}, "dissociation_energy_of_Mo(iPr)F5⁺_into_these_in_ωB97M-V_eV": 4.05}, {"dissociative ionisation": "e⁻ + Mo(iPr)F5 → Mo(iPr)F4 + F⁺ + 2 e⁻", "eV": {"ωB97M-V": 20.69, "PBE0-D3(BJ)": 20.7, "r²SCAN-D4": 21.3, "B2GP-PLYP-D3(BJ)": 20.72}, "agreement": "They agree on its sign, and span 0.61 eV (3% of ωB97M-V's).", "of_which_eV": {"zero-point": -0.11, "spin–orbit": 0.0}, "dissociation_energy_of_Mo(iPr)F5⁺_into_these_in_ωB97M-V_eV": 12.98}, {"dissociative attachment": "e⁻ + Mo(iPr)F5 → Mo(iPr)F4⁻ + F", "eV": {"ωB97M-V": 0.5, "PBE0-D3(BJ)": 0.68, "r²SCAN-D4": 1.38, "B2GP-PLYP-D3(BJ)": 0.69}, "agreement": "They agree on its sign, and span 0.88 eV (176% of ωB97M-V's).", "of_which_eV": {"zero-point": -0.16, "spin–orbit": 0.0}, "dissociation_energy_of_Mo(iPr)F5⁻_into_these_in_ωB97M-V_eV": 3.99}, {"dissociative attachment": "e⁻ + Mo(iPr)F5 → Mo(iPr)F4 + F⁻", "eV": {"ωB97M-V": -0.08, "PBE0-D3(BJ)": 0.05, "r²SCAN-D4": 0.49, "B2GP-PLYP-D3(BJ)": 0.0}, "agreement": "They disagree on its sign, and span 0.57 eV (712% of ωB97M-V's).", "of_which_eV": {"zero-point": -0.11, "spin–orbit": 0.0}, "dissociation_energy_of_Mo(iPr)F5⁻_into_these_in_ωB97M-V_eV": 3.41}, {"ion pair": "e⁻ + Mo(iPr)F5 → Mo(iPr)F4⁺ (as loosely held pieces) + F⁻ + e⁻", "eV": {"ωB97M-V": 8.42, "PBE0-D3(BJ)": 8.68, "r²SCAN-D4": 9.3, "B2GP-PLYP-D3(BJ)": 8.71}, "agreement": "They agree on its sign, and span 0.88 eV (10% of ωB97M-V's).", "of_which_eV": {"zero-point": -0.11, "spin–orbit": 0.0}}]}], "notes": ["In ωB97M-V the lowest dissociative ionisation here is e⁻ + Mo(iPr)F5 → MoF5 + iPr⁺ + 2 e⁻, at 8.22 eV. It's the lowest in the other methods too.", "In ωB97M-V the lowest dissociative attachment here is e⁻ + Mo(iPr)F5 → MoF5⁻ + iPr, at -2.37 eV. It's the lowest in the other methods too."]}, "structures": [{"species": "Mo(iPr)F5", "spin": "singlet", "in_ωB97X-D3(BJ)": {"parts": [{"part": "Mo", "count": 1, "Hirshfeld_charge_e": 1.03}, {"part": "iPr", "count": 1, "distances_Å": {"Mo–C": 2.138}, "Hirshfeld_charge_e": 0.06}, {"part": "F", "count": 1, "distances_Å": {"Mo–F": 1.84}, "Hirshfeld_charge_e": -0.19}, {"part": "F", "count": 3, "distances_Å": {"Mo–F": 1.842}, "Hirshfeld_charge_e": -0.23}, {"part": "F", "count": 1, "distances_Å": {"Mo–F": 1.856}, "Hirshfeld_charge_e": -0.23}], "angles_degrees": {"C–Mo–F": [77, 80, 83, 122, 136], "F–Mo–F": [80, 81, 84, 94, 124, 131, 143, 149]}, "zero_point_energy_eV": 2.91, "atoms_Å": "Mo 0.000 0.000 0.000; C 1.525 -2.407 1.142; C 1.641 -1.370 0.045; C 1.700 -1.913 -1.378; H 0.689 -3.098 0.965; H 2.456 -2.998 1.172; H 1.404 -1.936 2.129; H 2.473 -0.680 0.240; H 1.609 -1.123 -2.142; H 2.689 -2.379 -1.530; H 0.927 -2.672 -1.558; F -0.821 -1.634 -0.198; F -0.874 0.410 -1.569; F 1.241 1.126 -0.770; F -1.447 0.371 1.065; F 0.859 0.563 1.546"}}, {"species": "Mo(iPr)F5⁺", "spin": "doublet", "⟨S²⟩_in_ωB97M-V": 0.75, "starts_relaxed": {"by the learned potential": 18, "by DFT": 2}, "in_ωB97X-D3(BJ)": {"parts": [{"part": "Mo", "count": 1, "Hirshfeld_charge_e": 1.17, "Hirshfeld_spin": 0.79}, {"part": "iPr", "count": 1, "distances_Å": {"Mo–C": 3.385}, "Hirshfeld_charge_e": 0.47, "Hirshfeld_spin": 0.0}, {"part": "F", "count": 2, "distances_Å": {"Mo–F": 1.774}, "Hirshfeld_charge_e": -0.12, "Hirshfeld_spin": 0.01}, {"part": "F", "count": 1, "distances_Å": {"Mo–F": 2.072}, "Hirshfeld_charge_e": -0.09, "Hirshfeld_spin": 0.02}, {"part": "F", "count": 2, "distances_Å": {"Mo–F": 1.803}, "Hirshfeld_charge_e": -0.15, "Hirshfeld_spin": 0.07}], "angles_degrees": {"C–Mo–F": [20, 65, 88, 97, 161], "F–Mo–F": [84, 85, 95, 96, 112, 115, 131, 179]}, "zero_point_energy_eV": 2.902, "atoms_Å": "Mo 0.000 0.000 0.000; C -1.302 1.803 -3.873; C -1.629 0.741 -2.874; C -2.997 0.730 -2.269; H -1.600 2.800 -3.518; H -1.877 1.573 -4.785; H -0.236 1.795 -4.139; H -1.252 -0.254 -3.144; H -3.106 -0.042 -1.494; H -3.270 1.718 -1.870; H -3.705 0.481 -3.077; F -1.268 0.880 0.874; F -0.651 1.065 -1.654; F 1.618 0.516 -0.512; F -0.583 -1.436 -0.923; F 0.567 -0.908 1.449"}}, {"species": "Mo(iPr)F5⁻", "spin": "doublet", "⟨S²⟩_in_ωB97M-V": 0.76, "starts_relaxed": {"by the learned potential": 22, "by DFT": 3}, "in_ωB97X-D3(BJ)": {"parts": [{"part": "Mo", "count": 1, "Hirshfeld_charge_e": 0.84, "Hirshfeld_spin": 0.83}, {"part": "iPr", "count": 1, "distances_Å": {"Mo–C": 2.15}, "Hirshfeld_charge_e": -0.32, "Hirshfeld_spin": 0.01}, {"part": "F", "count": 1, "distances_Å": {"Mo–F": 1.893}, "Hirshfeld_charge_e": -0.27, "Hirshfeld_spin": 0.0}, {"part": "F", "count": 2, "distances_Å": {"Mo–F": 1.908}, "Hirshfeld_charge_e": -0.31, "Hirshfeld_spin": 0.06}, {"part": "F", "count": 1, "distances_Å": {"Mo–F": 1.866}, "Hirshfeld_charge_e": -0.28, "Hirshfeld_spin": -0.01}, {"part": "F", "count": 1, "distances_Å": {"Mo–F": 1.932}, "Hirshfeld_charge_e": -0.35, "Hirshfeld_spin": 0.04}], "angles_degrees": {"C–Mo–F": [78, 90, 92, 96, 157], "F–Mo–F": [79, 85, 91, 94, 96, 107, 170, 174]}, "zero_point_energy_eV": 2.825, "atoms_Å": "Mo 0.000 0.000 0.000; C 1.742 -2.389 0.907; C 1.577 -1.437 -0.273; C 1.507 -2.191 -1.596; H 0.842 -3.017 1.013; H 2.608 -3.065 0.759; H 1.881 -1.848 1.855; H 2.428 -0.725 -0.298; H 1.464 -1.507 -2.456; H 2.381 -2.861 -1.723; H 0.600 -2.819 -1.623; F -0.963 -1.627 -0.083; F -0.034 0.330 -1.879; F 1.123 1.488 0.087; F -1.811 0.651 0.165; F 0.207 -0.052 1.896"}}], "notes_on_the_results": {"doubts": ["ωB97M-V lies 0.33 eV outside the other functionals' range for e⁻ + Mo(iPr)F5 → MoF5⁻ + iPr⁺ + e⁻, so the main value is unsure. In smaller compounds of transition metals where it did so, CCSD(T) usually lay towards the others.", "The methods disagree on the spin of Mo(iPr)F4⁺: the singlet is lower in r²SCAN-D4 and B2GP-PLYP-D3(BJ), by up to 0.43 eV. The relaxed Mo(iPr)F4⁺ is taken as the triplet in every method."]}, "run_times": ["ωB97X-D3(BJ) relaxations of a neutral species, with its vibrations, and its single points in four functionals and with spin–orbit coupling, and its ions at that structure, its Hartree–Fock orbitals and its dipole in small fields, in PySCF, 2 runs (15 to 16 atoms): 1,464 to 1,857 s each on 8 vCPUs (AMD EPYC).", "search over the ions' shapes, conformers and spins, with the learned potential OrbMol-v2, 4 runs (6 to 16 atoms): 24 to 83 s each on 4 vCPUs (AMD EPYC).", "ωB97X-D3(BJ) relaxations of a cation, with its vibrations, and its single points in four functionals and with spin–orbit coupling, in PySCF, 2 runs (15 to 16 atoms): 1,432 to 1,795 s each on 8 vCPUs (AMD EPYC).", "ωB97X-D3(BJ) relaxations of an anion, with its vibrations, and its single points in four functionals and with spin–orbit coupling, in PySCF, 2 runs (15 to 16 atoms): 1,784 to 2,997 s each on 8 vCPUs (AMD EPYC).", "ωB97X-D3(BJ) relaxations of a neutral species, with its vibrations, and its single points in four functionals and with spin–orbit coupling, and its ions at that structure, its Hartree–Fock orbitals and its dipole in small fields, in PySCF, 3 runs (1 to 10 atoms): 14 to 925 s each on 4 vCPUs (AMD EPYC).", "ωB97X-D3(BJ) relaxations of a cation, with its vibrations, and its single points in four functionals and with spin–orbit coupling, in PySCF, 3 runs (1 to 10 atoms): 10 to 471 s each on 4 vCPUs (AMD EPYC).", "ωB97X-D3(BJ) relaxations of an anion, with its vibrations, and its single points in four functionals and with spin–orbit coupling, in PySCF, 3 runs (1 to 10 atoms): 13 to 2,392 s each on 4 vCPUs (AMD EPYC).", "search over shapes, conformers and spins, with the learned potential OrbMol-v2 (15 atoms): 44 s on 4 vCPUs (AMD EPYC)."]}